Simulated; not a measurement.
{"formula": "CoGa2O4", "space_group": "P4_122", "property": "altermagnetism and spin splitting", "method": {"name": "r²SCAN+U (U = 2.3 eV on Co)", "program": "dft", "known_error": "Its classing of a given order agreed with a second analysis for all 137 antiferromagnets in our tests, so it is as sure as the calculated order and structure."}, "notes": ["In the calculated order, spins are opposed in half of the Co–Co pairs at 2.89 Å. The real crystal's pattern can be another.", "The remaining notes are on the crystal's structure and ground state.", "In our tests on oxides, the gap in r²SCAN with a U missed measured ones by 0.5 eV on average, and was about as often too wide as too narrow.", "r²SCAN+U can choose the wrong magnetic order, or give one to a crystal that really has none."], "values": {"is_altermagnet": false, "largest_spin_moment_within_a_sphere_μB": 2.59, "best_other_order_less_best_altermagnet_meV_per_magnetic_atom": -3.0}, "structure": {"cell": {"a": 5.898, "c": 8.257}, "sites": [["Co", "4a", 0, 0.2418, 0], ["Ga", "4b", 0.5, 0.2431, 0], ["Ga", "4c", 0.2567, 0.2567, 0.375], ["O", "8d", 0.0084, 0.2631, 0.748], ["O", "8d", 0.2619, 0.4858, 0.9895]], "relaxed_in": "r²SCAN+U (U = 2.3 eV on Co)", "starting_structure": "a calculated one from the Open Quantum Materials Database"}, "ground_state": {"method": "r²SCAN+U", "program": "dft", "energy_above_hull_meV_per_atom": 14, "magnetic_order": "antiferromagnetic"}, "notes_on_the_results": {"notes": ["It isn't an altermagnet, since a translation takes one spin's atoms to the other's, which makes the two spins' bands the same at every k-point. Of the orders that were searched, the best altermagnet lies 3 meV per Co higher. That compares the best order of each sort on the structure and k-points of the search's rougher runs, and so leaves out what each gains by relaxing.", "The remaining notes are on the crystal's structure and ground state.", "The crystal lies 14 meV per atom above another structure of this formula, one from the Materials Project in space group Fd-3m."]}}